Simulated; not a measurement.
{"step": "Ru(Me-amd)* → Ru(CH3NC(CH2)NCH3)* + H*", "abbreviations": {"Me-amd": "N,N'-dimethylacetamidinate, C4H9N2"}, "face": "Ru(10-11)", "about": "Part of a network of reactions for the thermal atomic layer deposition of Ru on itself. The slab was cut from the crystal at rev-vdW-DF2's lattice (a = 2.711, c = 4.276 Å), and is 6.5 Å thick, with its lowest 50% of atoms held. In rev-vdW-DF2 its surface energy is 10% above that of the lowest face that was tried, (0001). In rev-vdW-DF2's tests of this slab with Cl, CO and an adatom, a finer k-mesh than the energies' moved an energy of adsorption by up to 0.02 eV (1.0%), a wider cell (where the site was the same) by 0.008 eV (0.4%), and more held layers by 0.09 eV (4.8%), where the percentages are of those energies' mean size.", "method": "Plane-wave PAW DFT in our DFT code. rev-vdW-DF2 made the structures and vibrations, from starts that learned potentials proposed, and r²SCAN+rVV10, optB88-vdW and RPBE are single points on those structures. optB88-vdW is close kin to rev-vdW-DF2, so their agreement shows little, and RPBE has no dispersion, so it binds large fragments too weakly. A star marks what is adsorbed. Each fragment is alone in its cell on a clean face, where a film that grows is crowded and rough. Energies are electronic, with no zero-point energy unless they say so. The slab is Ru56, with its lowest 28 atoms held, in a cell of 0.93 nm² by 25 Å, with a dipole correction. Its k-mesh is 2×2 shifted for structures and 3×3 for energies, which are extrapolated from a Gaussian smearing of 0.2 eV. Each energy had a search for lower electronic states. rev-vdW-DF2's also tested for a magnet, and the other methods have spin only where it found one. Wavenumbers are with the slab held still, so by the reduced mass the stretch of a bond to one of its atoms is too low, by up to about half where that atom is much the lighter. Reactants and products are each at their lowest found, and apart, from runs that aren't among those timed here. Atoms count as bonded within 1.22 times the sum of their covalent radii plus 0.1 Å, and hollows of different stacking aren't told apart.", "search": "The learned potential PET-MAD began 18 scans and 40 guesses with the bonds half made, and refined the lowest, which it also tried at 24 other places. Another learned potential climbed from 32 copies of the lowest tops. DFT tried 4 of the lowest paths, and a lower one may exist. Moves between sites and conformers are taken to be faster than the step. One calculator jumped between all these structures, which is the likely cause of any warning on its trajectory's energy.", "known_errors": ["Against 15 barriers of small molecules on Ru, Rh, Ir and NiAl, derived from measurements (three are those of functionals that match molecular beams, one of them RPBE), the mean absolute error was 0.41 eV (46% of the mean size) in rev-vdW-DF2, 0.50 (55%) in r²SCAN+rVV10, 0.35 (39%) in optB88-vdW and 0.16 (18%) in RPBE. On average rev-vdW-DF2 put the 7 from the gas 0.56 eV (77%) too low, the 5 splittings on the surface 0.29 eV (31%) too low and the 3 recombinations 0.28 eV (22%) too high. In rev-vdW-DF2, 29 differences between them of over 0.2 eV (0.87 on average) were 58% off, and 86% had the right sign. So rev-vdW-DF2 missed our pass mark (0.2 eV and 25%, with differences under 50% off and 85% right in sign). RPBE met it. Trends between faces are barely tested. No measured case had a halogen, a precursor or a large ligand, or was on Mo or a silicide.", "In all 26 whole reactions that were checked against tabulated enthalpies (of metal halides, carbonyls and RuO₄), all four methods put the way from the gaseous precursor to the film too far uphill, by a mean 1.6 to 1.9 eV a molecule (47% to 57% of the mean size). Their spread doesn't show this error, and how it's shared among the steps is unknown.", "A random 162 steps were searched again on PET-MAD alone, about three times as hard and from another seed. In rev-vdW-DF2 its top was over 0.1 eV lower (about 14% of a typical barrier) in 24, and that much higher in 11. Only 10 of the lower ones were converged saddles that lead to the products, and those were at most 0.5 eV lower.", "As a test of the program alone, VASP made r²SCAN+rVV10 single points on the same structures for 1099 steps of smaller fragments without spin. Its barriers differed from our DFT code's by a mean 0.004 eV (0.6% of their mean size), and by at most 0.03."], "outcome": "The top is a saddle that was converged on DFT's forces, with a negative curvature along its mode. DFT relaxations from its two sides gave the structures before and after it. Those could stop at 0.05 eV/Å, so either may be a shelf and no true minimum.", "top_above_the_reactants_eV": {"rev-vdW-DF2": 0.37, "r²SCAN+rVV10": 0.39, "optB88-vdW": 0.43, "RPBE": 0.39, "range": "0.06 eV, 15% of their mean size (0.06 eV without RPBE)"}, "reaction_energy_eV": {"rev-vdW-DF2": -0.35, "r²SCAN+rVV10": -0.39, "optB88-vdW": -0.31, "RPBE": -0.34, "range": "0.08 eV, 23% of their mean size (0.08 eV without RPBE)", "signs": "agree"}, "rates": {"about": "By transition-state theory, at kT/h over the highest in free energy of the top and the two sides, with no tunnelling, diffusion or count of equivalent paths. Where two fragments meet, a constant is per site, and is to be multiplied by both coverages. The adsorbate's atoms vibrate harmonically on a rigid slab, with imaginary modes and those under 50 cm⁻¹ raised to that, which understates the entropy of what is loosely bound.", "°C": [200, 300, 400], "forward": {"rev-vdW-DF2_zero_point_change_to_the_top_eV": -0.15, "rev-vdW-DF2_prefactor_over_the_top_at_300_°C_per_s": "5.7e+12", "log10_rate_constant_per_s": {"rev-vdW-DF2": [10.3, 10.8, 11.1], "r²SCAN+rVV10": [10.1, 10.6, 11.0], "optB88-vdW": [9.7, 10.3, 10.7], "RPBE": [10.2, 10.7, 11.0], "range": [0.6, 0.5, 0.4], "range_without_RPBE": [0.6, 0.5, 0.4]}}, "backward": {"rev-vdW-DF2_zero_point_change_to_the_top_eV": -0.01, "rev-vdW-DF2_prefactor_over_the_top_at_300_°C_per_s": "9.1e+12", "log10_rate_constant_per_s": {"rev-vdW-DF2": [5.3, 6.7, 7.7], "r²SCAN+rVV10": [4.6, 6.1, 7.2], "optB88-vdW": [5.2, 6.6, 7.5], "RPBE": [5.3, 6.7, 7.7], "range": [0.7, 0.6, 0.5], "range_without_RPBE": [0.7, 0.6, 0.5]}}}, "in_rev-vdW-DF2": {"apart": {"Ru(Me-amd)*": "Ru to 4 Ru; N to 1 Ru; C to 1 Ru; N to 2 Ru", "Ru(CH3NC(CH2)NCH3)*": "Ru to 4 Ru; C to 1 Ru (×2); N to 2 Ru", "H*": "H to 3 Ru"}, "along_the_path": {"before": {"eV_against_the_top_on_the_structures_mesh": -0.07, "parting_C8–H10_Å": 1.17, "bonded": "Ru to 4 Ru; C to 1 Ru (×2); H to 1 Ru; N to 2 Ru"}, "top": {"eV_against_the_top_on_the_structures_mesh": 0.0, "parting_C8–H10_Å": 1.45, "bonded": "Ru to 4 Ru; C to 1 Ru (×2); H to 1 Ru; N to 2 Ru"}, "after": {"eV_against_the_top_on_the_structures_mesh": -0.55, "parting_C8–H10_Å": 2.7, "bonded": "Ru to 4 Ru; C to 1 Ru (×2); H to 3 Ru; N to 2 Ru"}}, "at_the_top": {"bonds_to_the_slab_Å": {"Ru1–Ru(s)": [2.4, 2.46, 2.63, 2.65], "C7–Ru(s)": [2.25], "C8–Ru(s)": [2.3], "H10–Ru(s)": [1.74], "N12–Ru(s)": [2.11, 2.13]}, "own_bonds_Å": {"Ru1–N6": 2.0, "C2–N6": 1.46, "N6–C7": 1.38, "C7–C8": 1.45, "C7–N12": 1.44, "N12–C13": 1.48}, "bader_charge_e": -0.46, "bader_charges_e": {"Ru1": 0.2, "C2": 0.32, "N6": -1.02, "C7": 0.64, "C8": -0.09, "N12": -0.97, "C13": 0.3}, "work_function_eV": {"clean": 5.2, "with_it": 3.94}, "d_band_centre_of_the_bonded_atoms_when_clean_eV": -1.38, "largest_move_of_a_slab_atom_Å": 0.17, "wavenumbers_cm-1": "724i 91 100 127 139 153 167 185 213 232 257 265 303 351 361 388 425 535 605 648 785 862 965 1018 1058 1065 1073 1084 1127 1133 1227 1287 1374 1379 1396 1399 1418 1422 1428 1612 2834 2887 2930 2955 2986 2993 2998 3083", "structure_Å": "Ru1 0.00 0.00 1.54; C2 1.99 1.26 3.31; H3 2.63 1.95 2.72; H4 2.48 1.04 4.27; H5 1.04 1.78 3.51; N6 1.71 0.03 2.58; C7 2.78 -0.70 2.09; C8 4.17 -0.41 2.36; H9 4.81 -1.29 2.54; H10 4.99 0.10 1.28; H11 4.37 0.43 3.03; N12 2.43 -2.02 1.61; C13 1.86 -2.90 2.65; H14 2.64 -3.13 3.40; H15 1.00 -2.42 3.15; H16 1.52 -3.84 2.19; Ru(s) 1.38 1.33 -0.27; Ru(s) 1.40 -1.47 -0.17; Ru(s) -1.26 -1.51 0.05; Ru(s) -1.24 1.41 0.04; Ru(s) 3.68 -0.01 0.15; Ru(s) 3.62 -2.78 0.05"}}, "run_times": ["a search for a fragment's poses with the learned potential PET-MAD (72 atoms): 753 s on 16 vCPUs (AMD EPYC).", "a search for a step's saddles with the learned potential PET-MAD (72 atoms): 1,253 s on 16 vCPUs (AMD EPYC).", "rev-vdW-DF2 search for a saddle and its ends in our DFT code, with the learned potential PET-MAD choosing the steps, 2 runs (72 atoms): 327 to 778 s each on 16 vCPUs (AMD EPYC).", "rev-vdW-DF2 relaxation of a slab in our DFT code (56 atoms): 27 s on 16 vCPUs (AMD EPYC).", "rev-vdW-DF2 single point on a slab in our DFT code, with a search for lower electronic states, 3 runs (56 to 72 atoms): 19 to 501 s each on 16 vCPUs (AMD EPYC).", "r²SCAN+rVV10 single point on a slab in our DFT code, with a search for lower electronic states, 2 runs (56 to 72 atoms): 107 to 164 s each on 16 vCPUs (AMD EPYC).", "optB88-vdW single point on a slab in our DFT code, with a search for lower electronic states, 2 runs (56 to 72 atoms): 68 to 83 s each on 16 vCPUs (AMD EPYC, Intel Xeon).", "RPBE single point on a slab in our DFT code, with a search for lower electronic states, 2 runs (56 to 72 atoms): 29 to 32 s each on 16 vCPUs (AMD EPYC).", "searches for saddles and their ends with a learned potential, and not DFT (72 atoms): 12 s on one shared H100.", "rev-vdW-DF2 force constants of an adsorbate by finite differences in our DFT code, 3 runs (72 atoms): 370 to 684 s each on 16 vCPUs (AMD EPYC)."]}